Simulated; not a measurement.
{"film": "amorphous Ga–Zn oxide (Ga:Zn = 2:1)", "defect": "one added H", "series": "Added H atoms in amorphous Ga–Zn oxide (Ga:Zn = 2:1), from site to site", "method": "Plane-wave PAW DFT in our DFT code, at the one k-point (¼, ¼, ¼) and at the film's own fixed lattice. r²SCAN found the structures, with the middle of a smooth cutoff at 330 eV in the searches and then at 540 eV. HSE06, DD-PBE0 and HISS are single points at those structures, at 510 eV. DD-PBE0 has 1/ε∞ = 0.313 of exact exchange, by the film's calculated ε∞, and HISS is a double range-separated hybrid. An even number of electrons was relaxed without spin, and then tested for a lower magnetic state in r²SCAN, but in the hybrids only at saddles with a narrow gap. \"HSE06, relaxed\" is no single point, but has each structure converged again in HSE06. At each charge DFT relaxed starting structures about the site, and for a full shell that stayed there a learned potential proposed more. The lowest form at the site was taken, which needn't be the lowest in the cell. Where hops were searched, it then settled, step by step, into any lower minimum that it reaches with its electrons kept, either over less than 0.2 eV or, if that minimum is no hop away, by a way no higher than its lowest hop. Values are for the settled form unless they say otherwise. H was searched throughout one sphere, of radius 3.5 Å about an O, so its forms lie at different places. At +1 it's a hydroxyl. At −1 it was searched as H⁻ on metal, and separately as a hydroxyl beside two electrons that metals trap within 4.2 Å of the H, and a level takes the lower of those in each method unless it says otherwise. That second search mostly began by drawing two metals together as the O between them made way. It had no learned potential, hops or settling, so how fast its form arises is unknown, and charge 0 wasn't started from it. A hop moves an O or H by over 1.5 Å to another site, or changes what an H is bonded to. It keeps any trapped electrons at every minimum and saddle on its way, and in r²SCAN has a barrier back of at least 0.15 eV. Its barrier is r²SCAN's highest saddle over the start, with no zero-point energy or correction for images. Where it has several, those within 0.1 eV of that one were tested too, and some lower ones, as where its prefactor is large. Its rate adds the waiting time over any of them that lengthens the wait by a quarter or more in some method. An untested one may still be the slowest. A rate is along that one way, and counts no time in any minimum but the start. A hop's end may fall further. A single hop may be undone, so these aren't the activation energies of diffusion. Climbing-image nudged elastic bands (NEBs) ran towards the likeliest neighbouring minima. A saddle was sought at each hump, and any that converged was relaxed down both sides, until saddles, or NEBs with no hump, joined the two ends, or a few rounds had run. The lowest hops found are given, with each sort of end in turn. Rates are from harmonic transition-state theory with quantum modes and no thermal expansion, times Skodje and Truhlar's tunnelling factor for a parabolic barrier. A prefactor is one saddle's rate divided by exp(−barrier/kT), so it includes the zero-point energy, which the barrier leaves out. Every method's rate has r²SCAN's prefactor, in which any other mode within 15 cm⁻¹ of zero counts as 15. The modes are the whole cell's, at the lower cutoff. Structures and charges are r²SCAN's. In, Ga and Zn count as bonded to O within 2.65, 2.35 and 2.5 Å, and to H within 2.45, 2.2 and 2.25. A bond to O is broken or made if it passes that by 0.15 Å on both sides. Coordinates are in Å from the O, the vacant site, the H or the middle of two H.", "film's_making": "The film is modelled by 8 cubic, periodic and stoichiometric cells of 168 atoms, with no surface and no hydrogen of their own. A learned potential cooled each from a melt, at 10 K/ps from 1,900 to 700 K, at no pressure. r²SCAN relaxed the cells to zero pressure, though a cube keeps a shear stress of about 1 GPa, and aged them: it put a vacancy (neutral, and +2) or a proton at each O, or a hydride beside each metal atom, relaxed, undid that and relaxed again, and kept any form that was over 0.04 eV lower with no O–O or metal–metal bond. A wider search can still find lower ones. A sputtered or ALD film isn't made so, and its structure may differ.", "known_errors": "At 34 sites r²SCAN's search was repeated with twice the effort and another seed. Of their 50 lowest barriers, 37 stayed within 0.05 eV. The rest moved by a median of 24%, and three several-fold, mostly as the defect began in another form. At the full cutoff and with opposite finite differences, 12 hops' r²SCAN prefactors moved by 0.08 of a decade (root mean square; 20%), but the harmonic approximation itself wasn't tested. Converged again in cells eight times as large, in r²SCAN at the lower cutoff, 61 barriers moved by 0.10 eV (root mean square; 12% of their mean), and most where the defect rearranges the film widely. Nine more had saddles whose filled level lay over r²SCAN's conduction edge or within 0.3 eV of it, and at least four of those ionised. Even with their electrons kept at the defect, the nine fell by 25% on average (17% in HSE06 at those structures), and two by over 75%. At the same structures, 31 r²SCAN barriers differed in VASP by 0.05 eV (root mean square; 6%). Against the RPA at the same structures, 36 barriers of defects with H were on average 12% lower in r²SCAN, and 7 to 8% in HSE06 and DD-PBE0, while HISS's scattered by 12%. For 24 of bare vacancies, the root mean square difference was 5% in HSE06 and DD-PBE0, 10% in r²SCAN and 14% in HISS. ", "lab_check": "We found no measurement of single hops in a film, or of H⁻'s, so only H⁺'s long-range diffusion was tested. For H⁺ in crystalline In₂O₃, HSE06's diffusivity at 450 °C was 6 times the measured one, within our bar of 30 times, but its activation energy was 44% (0.21 eV) too high, which misses our bar of 25%. In amorphous InGaZnO₄, HSE06's diffusivity (a geometric mean of eight cells) was off from four measured ones by a factor of 12 (from the logarithms' root mean square), within the bar of 30, being about 12 times too low at 100 °C and 19 times too high at 400. Its activation energy was 54% (0.44 eV) over the slope through those four, which misses the bar of 25%, and the other methods' were 46 to 68% over. The search was widened after the first comparison, in which HSE06 had a factor of 14 and 61%. The four are from one study, by way of a later paper's figure, of films rich in H whose ratio we took to be 1:1:1, and don't lie on one line: deuterium's slope up to 200 °C is 0.89 eV, and H's from 300 °C is 1.29. In crystalline ZnO, where we set no bar as measured slopes disagree, HSE06's diffusivity at 300 °C was about 85 times two measured ones, which traps may lower. Models of films' anneals and transistors' drift that were built on like calculations have missed their tests against measurements.", "cell": {"atoms": "Ga48 Zn24 O96", "side_Å": 12.84, "film's_density_g/cm³": 5.08}, "site": "cell 6, site 108, an O that was chosen at random, apart from its cell's others", "charges": [{"charge": "+1", "start": {"hydrogen_is": "a hydroxyl", "hydrogen": [{"nearest_O_Å": 0.98, "next_O_Å": 1.97, "between_those_O_Å": 2.91, "nearest_O's_metals": "Ga at 1.88 Å (4 O), Zn at 2.02 Å (4 O)", "Bader_charge_e": 0.61}]}, "search": "14 relaxations at neighbouring places, 19 NEBs and 13 saddles, after pooling with another search in this cell", "hops": [{"hop": "the proton moves to another O", "saddles_on_the_way": 2, "H_moves_Å": [2.49], "film's_change": {"furthest_move": "O by 0.50 Å", "bonds_made": "1 Ga–O and 1 Zn–O"}, "saddle": {"its_unstable_mode_moves_most": "H", "hydrogen": [{"nearest_O_Å": 0.979, "next_O_Å": 2.2, "between_those_O_Å": 2.9, "nearest_O's_metals": "Ga at 1.93 Å (4 O), Ga at 1.93 Å (4 O), Zn at 2.49 Å (4 O)", "Bader_charge_e": 0.63}], "atoms_within_3.5_Å_of_the_moving_H_xyz": "H 0.00 0.00 0.00; O -0.33 -0.68 0.62; O -1.13 1.68 -0.87; Ga -1.67 0.15 1.72; Ga -0.18 -2.39 -0.28; O 2.44 -0.52 0.76; O 0.42 -0.24 -2.69; Zn 1.51 -1.06 2.24; Zn -1.18 0.92 -2.64; Ga 0.17 2.96 -0.83; O 1.80 2.13 -1.33; O -1.29 -2.26 -1.73; O 1.37 -2.76 -1.13; Ga 2.01 0.68 -2.51; O -0.98 1.27 2.98; O -3.12 1.06 0.98", "imaginary_wavenumber_cm⁻¹": 125}, "end": {"hydrogen_is": "a hydroxyl", "hydrogen": [{"nearest_O_Å": 0.97, "next_O_Å": 2.33, "between_those_O_Å": 2.69, "nearest_O's_metals": "Zn at 1.98 Å (4 O), Zn at 2.01 Å (4 O), Zn at 2.03 Å (5 O)", "Bader_charge_e": 0.6}]}, "end_over_the_start_eV": {"r²SCAN": -0.05, "HSE06": -0.01, "DD-PBE0": 0.0, "HISS": 0.05, "HSE06, relaxed": -0.01}, "barrier_eV": {"r²SCAN": 0.65, "HSE06": 0.7, "DD-PBE0": 0.73, "HISS": 0.77, "HSE06, relaxed": 0.7}, "barrier's_range_across_methods": {"eV": 0.12, "percent_of_their_mean": 17}, "zero-point_change_eV": -0.05, "rates": {"100 °C": {"prefactor_THz": 54.0, "log10_of_the_rate_per_second": {"r²SCAN": 4.9, "HSE06": 4.3, "DD-PBE0": 3.9, "HISS": 3.3, "HSE06, relaxed": 4.3}, "range_in_decades": 1.6, "H's_rate_over_D's": 1.2}, "250 °C": {"prefactor_THz": 46.0, "log10_of_the_rate_per_second": {"r²SCAN": 7.4, "HSE06": 7.0, "DD-PBE0": 6.6, "HISS": 6.3, "HSE06, relaxed": 6.9}, "range_in_decades": 1.1, "H's_rate_over_D's": 1.2}, "400 °C": {"prefactor_THz": 44.0, "log10_of_the_rate_per_second": {"r²SCAN": 8.8, "HSE06": 8.4, "DD-PBE0": 8.2, "HISS": 7.9, "HSE06, relaxed": 8.4}, "range_in_decades": 0.9, "H's_rate_over_D's": 1.1}}}, {"hop": "the proton moves to another O", "saddles_on_the_way": 1, "H_moves_Å": [1.58], "film's_change": {"furthest_move": "O by 0.45 Å"}, "saddle": {"its_unstable_mode_moves_most": "H", "hydrogen": [{"nearest_O_Å": 1.174, "next_O_Å": 1.3, "between_those_O_Å": 2.42, "nearest_O's_metals": "Ga at 1.87 Å (4 O), Ga at 1.93 Å (5 O)", "Bader_charge_e": 0.62}], "atoms_within_3.5_Å_of_the_moving_H_xyz": "H 0.00 0.00 0.00; O 0.56 -0.61 -0.84; O -0.67 0.99 0.51; Zn -1.37 1.06 -1.25; Ga 2.20 0.29 -0.91; Ga 0.38 2.49 0.71; O 2.02 1.73 0.26; Ga 0.14 -2.41 -1.35; O -0.14 -1.28 2.46; O -1.25 -2.63 -0.06; Ga -0.13 -2.76 1.41; O -3.11 0.17 -0.76; O 1.33 -3.18 0.39; Zn -2.92 -1.87 -0.47", "imaginary_wavenumber_cm⁻¹": 864}, "end": {"hydrogen_is": "a hydroxyl", "hydrogen": [{"nearest_O_Å": 0.981, "next_O_Å": 2.29, "between_those_O_Å": 3.24, "nearest_O's_metals": "Ga at 1.97 Å (4 O), Ga at 2.09 Å (5 O), Zn at 2.17 Å (4 O)", "Bader_charge_e": 0.61}]}, "end_over_the_start_eV": {"r²SCAN": 0.85, "HSE06": 0.92, "DD-PBE0": 0.96, "HISS": 1.04, "HSE06, relaxed": 0.92}, "barrier_eV": {"r²SCAN": 1.07, "HSE06": 1.12, "DD-PBE0": 1.18, "HISS": 1.26, "HSE06, relaxed": 1.12}, "barrier's_range_across_methods": {"eV": 0.19, "percent_of_their_mean": 16}, "zero-point_change_eV": -0.14, "rates": {"100 °C": {"prefactor_THz": 2300.0, "log10_of_the_rate_per_second": {"r²SCAN": 0.9, "HSE06": 0.2, "DD-PBE0": -0.5, "HISS": -1.6, "HSE06, relaxed": 0.2}, "range_in_decades": 2.5, "H's_rate_over_D's": 4.3}, "250 °C": {"prefactor_THz": 650.0, "log10_of_the_rate_per_second": {"r²SCAN": 4.5, "HSE06": 4.0, "DD-PBE0": 3.5, "HISS": 2.7, "HSE06, relaxed": 4.0}, "range_in_decades": 1.8, "H's_rate_over_D's": 2.9}, "400 °C": {"prefactor_THz": 350.0, "log10_of_the_rate_per_second": {"r²SCAN": 6.5, "HSE06": 6.2, "DD-PBE0": 5.7, "HISS": 5.1, "HSE06, relaxed": 6.2}, "range_in_decades": 1.4, "H's_rate_over_D's": 2.3}}}, {"hop": "the proton moves to another O", "saddles_on_the_way": 1, "H_moves_Å": [4.18], "film's_change": {"furthest_move": "Ga by 0.90 Å", "move_over_0.5_Å": "1 Ga and 1 O", "bonds_broken": "1 Ga–O", "bonds_made": "2 Ga–O"}, "saddle": {"its_unstable_mode_moves_most": "H", "hydrogen": [{"nearest_O_Å": 1.114, "next_O_Å": 1.36, "between_those_O_Å": 2.43, "nearest_O's_metals": "Ga at 1.89 Å (4 O), Ga at 1.89 Å (4 O)", "Bader_charge_e": 0.63}], "atoms_within_3.5_Å_of_the_moving_H_xyz": "H 0.00 0.00 0.00; O -1.09 0.18 0.17; O 1.16 -0.71 -0.11; Ga -1.36 -1.68 0.31; Ga 2.72 0.19 0.15; Ga 0.92 2.50 -0.64; Zn 1.19 -1.97 -1.55; Ga -2.58 1.28 -0.17; O -0.70 -2.60 -1.16; O -0.70 -2.06 2.04; O 2.32 1.51 -1.20; O 0.40 2.95 1.03; O -0.49 2.62 -1.88; O 2.80 1.27 1.59; Zn 1.21 2.07 2.53", "imaginary_wavenumber_cm⁻¹": 399}, "end": {"hydrogen_is": "a hydroxyl", "hydrogen": [{"nearest_O_Å": 0.971, "next_O_Å": 2.22, "between_those_O_Å": 2.93, "nearest_O's_metals": "Ga at 1.91 Å (4 O), Ga at 1.97 Å (5 O)", "Bader_charge_e": 0.61}]}, "end_over_the_start_eV": {"r²SCAN": 1.05, "HSE06": 1.11, "DD-PBE0": 1.14, "HISS": 1.22, "HSE06, relaxed": 1.1}, "barrier_eV": {"r²SCAN": 1.27, "HSE06": 1.29, "DD-PBE0": 1.31, "HISS": 1.39, "HSE06, relaxed": 1.29}, "barrier's_range_across_methods": {"eV": 0.13, "percent_of_their_mean": 10}, "zero-point_change_eV": -0.11, "rates": {"100 °C": {"prefactor_THz": 160.0, "log10_of_the_rate_per_second": {"r²SCAN": -2.9, "HSE06": -3.2, "DD-PBE0": -3.5, "HISS": -4.6, "HSE06, relaxed": -3.2}, "range_in_decades": 1.7, "H's_rate_over_D's": 3.0}, "250 °C": {"prefactor_THz": 65.0, "log10_of_the_rate_per_second": {"r²SCAN": 1.6, "HSE06": 1.4, "DD-PBE0": 1.2, "HISS": 0.4, "HSE06, relaxed": 1.4}, "range_in_decades": 1.2, "H's_rate_over_D's": 2.3}, "400 °C": {"prefactor_THz": 40.0, "log10_of_the_rate_per_second": {"r²SCAN": 4.1, "HSE06": 4.0, "DD-PBE0": 3.8, "HISS": 3.2, "HSE06, relaxed": 3.9}, "range_in_decades": 0.9, "H's_rate_over_D's": 1.9}}}, {"hop": "the proton moves to another O", "saddles_on_the_way": 1, "H_moves_Å": [4.0], "film's_change": {"furthest_move": "Ga by 0.88 Å", "move_over_0.5_Å": "1 Ga and 3 O", "bonds_broken": "3 Ga–O and 1 Zn–O", "bonds_made": "2 Ga–O"}, "saddle": {"its_unstable_mode_moves_most": "H", "hydrogen": [{"nearest_O_Å": 1.138, "next_O_Å": 1.29, "between_those_O_Å": 2.37, "nearest_O's_metals": "Ga at 1.88 Å (4 O), Ga at 1.90 Å (4 O)", "Bader_charge_e": 0.61}], "atoms_within_3.5_Å_of_the_moving_H_xyz": "H 0.00 0.00 0.00; O 0.24 1.08 -0.26; O -0.05 -1.03 0.77; Ga 1.41 -0.22 1.48; Ga -1.32 1.75 0.56; Zn -0.17 -2.33 -0.66; Ga 1.25 1.51 -1.81; O -2.59 0.40 0.98; O 1.37 1.10 2.64; O 2.92 -1.00 0.82; Ga -2.60 -1.51 1.18; O 0.54 0.60 -3.18; O -0.75 -1.94 -2.58; O -2.10 -2.61 -0.24; O -2.19 2.55 -0.86", "imaginary_wavenumber_cm⁻¹": 483}, "end": {"hydrogen_is": "a hydroxyl", "hydrogen": [{"nearest_O_Å": 1.02, "next_O_Å": 1.51, "between_those_O_Å": 2.51, "nearest_O's_metals": "Ga at 1.86 Å (4 O), Ga at 1.93 Å (4 O)", "Bader_charge_e": 0.64}]}, "end_over_the_start_eV": {"r²SCAN": 1.15, "HSE06": 1.16, "DD-PBE0": 1.18, "HISS": 1.21, "HSE06, relaxed": 1.16}, "barrier_eV": {"r²SCAN": 1.41, "HSE06": 1.42, "DD-PBE0": 1.44, "HISS": 1.49, "HSE06, relaxed": 1.42}, "barrier's_range_across_methods": {"eV": 0.09, "percent_of_their_mean": 6}, "zero-point_change_eV": -0.11, "rates": {"100 °C": {"prefactor_THz": 560.0, "log10_of_the_rate_per_second": {"r²SCAN": -4.2, "HSE06": -4.4, "DD-PBE0": -4.8, "HISS": -5.4, "HSE06, relaxed": -4.4}, "range_in_decades": 1.2, "H's_rate_over_D's": 3.0}, "250 °C": {"prefactor_THz": 250.0, "log10_of_the_rate_per_second": {"r²SCAN": 0.9, "HSE06": 0.7, "DD-PBE0": 0.5, "HISS": 0.0, "HSE06, relaxed": 0.7}, "range_in_decades": 0.8, "H's_rate_over_D's": 2.3}, "400 °C": {"prefactor_THz": 160.0, "log10_of_the_rate_per_second": {"r²SCAN": 3.7, "HSE06": 3.6, "DD-PBE0": 3.4, "HISS": 3.0, "HSE06, relaxed": 3.6}, "range_in_decades": 0.6, "H's_rate_over_D's": 1.9}}}]}, {"charge": "−1", "start": {"hydrogen_is": "H on metal", "hydrogen": [{"nearest_O_Å": 2.716, "its_metals": "Ga at 1.64 Å (3 O), Zn at 1.82 Å (3 O)", "Bader_charge_e": -0.45}]}, "search": "42 relaxations at neighbouring places, 21 NEBs and 26 saddles", "ionising": "It can give electrons to the conduction band, as it becomes a hydroxyl. In r²SCAN the lowest such way found has its top 1.55 eV over the start. That is only an upper bound, and has no rate, since the band lies well over its true edge at this k-point.", "hops": [{"hop": "H moves among the metals", "saddles_on_the_way": 3, "at_the_highest": "a rearrangement on the way", "H_moves_Å": [1.58], "film's_change": {"furthest_move": "O by 1.39 Å", "move_over_0.5_Å": "6 O, 1 Ga and 1 Zn", "bonds_broken": "3 Ga–O and 2 Zn–O", "bonds_made": "5 Ga–O"}, "saddle": {"its_unstable_mode_moves_most": "O", "hydrogen": [{"nearest_O_Å": 2.371, "its_metals": "Zn at 1.67 Å (3 O), Ga at 1.75 Å (4 O)", "Bader_charge_e": -0.45}], "moving_O's_metals": "Ga at 1.76 Å (4 O), Ga at 1.82 Å (5 O)", "atoms_within_3.5_Å_of_the_moving_O_xyz": "O 0.00 0.00 0.00; Ga 0.39 -0.27 -1.69; Ga -0.94 1.01 1.18; Ga -1.72 -1.72 -0.14; O -2.04 -0.59 1.31; O -0.47 -1.97 -1.48; O 0.60 1.57 2.11; O -0.71 2.63 0.07; O 2.20 -0.28 -1.89; Zn 3.08 0.17 -0.34; Ga 1.10 2.82 0.71; O 0.28 -2.90 1.54; O 0.00 0.43 -3.33; O -2.48 0.79 -2.14; O 3.04 -0.53 1.48", "imaginary_wavenumber_cm⁻¹": 130}, "end": {"hydrogen_is": "H on metal", "hydrogen": [{"nearest_O_Å": 2.322, "its_metals": "Zn at 1.64 Å (3 O), Ga at 1.72 Å (4 O)", "Bader_charge_e": -0.44}]}, "end_over_the_start_eV": {"r²SCAN": -0.03, "HSE06": -0.04, "DD-PBE0": -0.1, "HISS": -0.11, "HSE06, relaxed": -0.04}, "barrier_eV": {"r²SCAN": 0.48, "HSE06": 0.5, "DD-PBE0": 0.49, "HISS": 0.55, "HSE06, relaxed": 0.5}, "barrier's_range_across_methods": {"eV": 0.07, "percent_of_their_mean": 14}, "zero-point_change_eV": 0.01, "other_saddles_that_slow_it": [{"over_r²SCAN's_highest_eV": {"r²SCAN": -0.07, "HSE06": -0.07, "DD-PBE0": -0.05, "HISS": -0.06}, "imaginary_wavenumber_cm⁻¹": 82, "zero-point_change_eV": -0.03, "prefactor_THz": {"100 °C": 2.3, "250 °C": 1.8, "400 °C": 1.6}}], "rates": {"100 °C": {"prefactor_THz": 3.6, "log10_of_the_rate_per_second": {"r²SCAN": 6.0, "HSE06": 5.7, "DD-PBE0": 5.9, "HISS": 5.1, "HSE06, relaxed": 5.7}, "range_in_decades": 1.0, "H's_rate_over_D's": 1.0}, "250 °C": {"prefactor_THz": 3.9, "log10_of_the_rate_per_second": {"r²SCAN": 7.8, "HSE06": 7.6, "DD-PBE0": 7.7, "HISS": 7.1, "HSE06, relaxed": 7.6}, "range_in_decades": 0.7, "H's_rate_over_D's": 1.0}, "400 °C": {"prefactor_THz": 4.1, "log10_of_the_rate_per_second": {"r²SCAN": 8.8, "HSE06": 8.6, "DD-PBE0": 8.6, "HISS": 8.2, "HSE06, relaxed": 8.6}, "range_in_decades": 0.6, "H's_rate_over_D's": 1.1}}, "notes": ["Its rates, and H's over D's (in r²SCAN), count the other saddle given too, while the barrier and the prefactor beside them are those of r²SCAN's highest alone. A height over it is from single points at both saddles, as the search left them, with spin tested only at a narrow gap. Relaxed HSE06 takes HSE06's."]}, {"hop": "from H on metal to a hydroxyl", "saddles_on_the_way": 2, "H_moves_Å": [2.82], "film's_change": {"furthest_move": "Ga by 1.27 Å", "move_over_0.5_Å": "3 Ga, 4 O and 2 Zn", "bonds_broken": "1 Ga–O and 2 Zn–O", "bonds_made": "4 Ga–O"}, "saddle": {"its_unstable_mode_moves_most": "H", "hydrogen": [{"nearest_O_Å": 1.314, "next_O_Å": 2.88, "between_those_O_Å": 2.76, "nearest_O's_metals": "Ga at 1.87 Å (4 O), Ga at 1.90 Å (5 O), Zn at 2.37 Å (4 O)", "its_metals": "Zn at 1.77 Å (4 O), Zn at 2.16 Å (3 O)", "Bader_charge_e": 0.13}], "atoms_within_3.5_Å_of_the_moving_H_xyz": "H 0.00 0.00 0.00; O -0.71 -0.65 0.89; Zn -0.15 -1.11 -1.36; Zn 1.57 0.62 -1.34; Ga -2.09 0.46 1.59; Ga 0.12 -1.92 1.96; O -2.70 0.99 -0.10; O 2.68 1.06 0.25; O 1.55 0.45 2.45; Ga 1.61 2.00 1.42; O 2.02 -1.47 -1.56; O -0.11 2.71 1.21; O 1.82 -2.14 1.21; O -1.85 -1.06 -2.35; Ga 2.85 -0.57 1.33; O 0.08 -3.10 -1.12", "imaginary_wavenumber_cm⁻¹": 1403}, "end": {"hydrogen_is": "a hydroxyl", "hydrogen": [{"nearest_O_Å": 0.981, "next_O_Å": 2.54, "between_those_O_Å": 2.95, "nearest_O's_metals": "Ga at 1.91 Å (4 O), Ga at 1.98 Å (5 O)", "Bader_charge_e": 0.56}], "trapped_electrons": {"of_the_highest_filled_level": "Zn with 3 O has 22% (and gains 0.60 e), Zn with 3 O has 20% (and gains 0.46 e)", "closest_of_those_metals": "Zn–Zn at 2.37 Å, against 3.19 in the perfect film"}}, "end_over_the_start_eV": {"r²SCAN": 1.54, "HSE06": 1.63, "DD-PBE0": 1.72, "HISS": 1.98, "HSE06, relaxed": 1.63}, "barrier_eV": {"r²SCAN": 1.99, "HSE06": 2.16, "DD-PBE0": 2.27, "HISS": 2.56, "HSE06, relaxed": 2.16}, "barrier's_range_across_methods": {"eV": 0.58, "percent_of_their_mean": 26}, "zero-point_change_eV": -0.08, "rates": {"100 °C": {"prefactor_THz": 110.0, "log10_of_the_rate_per_second": {"r²SCAN": -12.8, "HSE06": -15.1, "DD-PBE0": -16.7, "HISS": -20.6, "HSE06, relaxed": -15.1}, "range_in_decades": 7.8, "H's_rate_over_D's": 4.7}, "250 °C": {"prefactor_THz": 25.0, "log10_of_the_rate_per_second": {"r²SCAN": -5.7, "HSE06": -7.4, "DD-PBE0": -8.5, "HISS": -11.3, "HSE06, relaxed": -7.4}, "range_in_decades": 5.6, "H's_rate_over_D's": 2.4}, "400 °C": {"prefactor_THz": 15.0, "log10_of_the_rate_per_second": {"r²SCAN": -1.7, "HSE06": -3.0, "DD-PBE0": -3.9, "HISS": -6.0, "HSE06, relaxed": -3.0}, "range_in_decades": 4.3, "H's_rate_over_D's": 1.9}}, "notes": ["At the end, in r²SCAN, the highest filled level lies over the conduction edge or within 0.3 eV of it, so in a larger cell the band may take its electrons."]}]}], "note_on_the_runs": "A run of rough relaxations has up to four, with the time of all and the steps of the longest.", "run_times": ["rough r²SCAN relaxations of a search, in our DFT code, 16 runs (169 atoms): 187 to 1,010 s each on 4 vCPUs (AMD EPYC, Intel Xeon).", "rough r²SCAN bands, with their saddles and descents, in our DFT code, 40 runs (169 atoms): 225 to 7,158 s each on 4 vCPUs (AMD EPYC, Intel Xeon).", "a rough r²SCAN saddle and its descents, in our DFT code (169 atoms): 506 s on 4 vCPUs (AMD EPYC 9755).", "r²SCAN saddle search and single point, in our DFT code, 7 runs (169 atoms): 377 to 920 s each on 8 vCPUs (AMD EPYC 9755, Intel Xeon).", "single points in HSE06, DD-PBE0, HISS, with the search for lower states, in our DFT code, 12 runs (169 atoms): 37 to 48 s each on one H100.", "HSE06 saddle search and single point, in our DFT code, 6 runs (169 atoms): 24 to 47 s each on one H100.", "r²SCAN relaxation and single point, in our DFT code, 6 runs (169 atoms): 254 to 632 s each on 8 vCPUs (AMD EPYC 9755, Intel Xeon).", "HSE06 relaxation and single point, in our DFT code, 6 runs (169 atoms): 20 to 25 s each on one H100.", "the whole cell's rough r²SCAN force constants, by finite differences, in our DFT code, 10 runs (169 atoms): 172 to 226 s each on one H100.", "single points in r²SCAN, HSE06, DD-PBE0, HISS, with the search for lower states, in our DFT code, 4 runs (169 atoms): 39 to 50 s each on one H100."]}